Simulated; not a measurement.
{"property": "adsorption energy", "adsorbate": "GaMe3", "adsorbate_name": "trimethylgallium", "adsorbate_formula": "C3H9Ga", "surface": "bare Ru(0001)", "series": ["Adsorption of compounds of Ga on bare Ru(0001), changing the ligands", "Adsorption of the compounds MMe3 on bare Ru(0001), changing the central atom M", "Adsorption of GaMe3 on the close-packed faces of bare metals, changing the metal", "Adsorption of GaMe3 on the metals, nitrides and oxides that meet in selective deposition, changing the surface", "Adsorption of GaMe3 on Ru(0001), changing how the surface is ended"], "definition": "The energy of the slab with one adsorbate, less those of the relaxed clean slab and the free adsorbate, so that a negative one means binding. It has no zero-point, thermal or spin–orbit term.", "method": "Plane-wave PAW DFT, with a dipole correction and Gaussian smearing of 0.2 eV, extrapolated to none. r²SCAN+rVV10 relaxed the slabs at a cutoff of 570 eV with a shifted 2×2 mesh, and their energies are single points with a shifted 3×3 mesh. rev-vdW-DF2 and vdW-DF2 each relaxed the lowest structure and its references again, with no search of its own (so a looser form may be lower in it) and with the slab scaled to its own lattice, at 510 eV (570 for vdW-DF2). The free adsorbate is in a box, at Γ with 0.01 eV of smearing, relaxed from a conformer that the learned potential OrbMol chose. The DFT code's cutoffs are the middle of a smooth edge, and its single points have its search for lower electronic states. The slab's runs have no spin.", "slab": "The slab was cut from the bulk crystal, with 4 atomic layers. The lowest 2 are held at the bulk's places. Its cell has 64 Ru, and one adsorbate on one side, which is 0.99 per nm².", "search": "The learned potential PET-MAD with D3 and another learned potential proposed poses from 240 starts and 48 further moves. DFT took a few steps in 12 trials, and went on to relax 4. The search was for the whole molecule, and didn't look for its reactions, whose products may lie much lower. Starts were put in contact, so a barrier may lie between the gas and a structure here.", "known_errors": "Against 16 measured energies of NH₃ and small organic molecules on Cu, Ag, Au and Pt, r²SCAN+rVV10 failed our check. It missed them by 0.22 eV on average (31% of their mean), always binding too strongly, and changes between like cases by 0.22 eV (42%). The other methods' errors in the energies were 11% in rev-vdW-DF2, 34% in vdW-DF2 and 55% in RPBE (4 cases). None of those adsorbates had Ga. Against the RPA on its own structures, on Cu, Ru, Mo and TiN, r²SCAN+rVV10 bound molecules more strongly by 0.42 eV on average (44%, in 38 cases), and atoms and radicals by 0.45 eV (12%, in 17). rev-vdW-DF2 did so by 21% and 13%. In 70 random cases, two searches that were at least as thorough as this one differed by over 0.05 eV in five (by up to 1.2 eV, or about 50%), and in a sixth only one of them found a minimum with the molecule whole. So a lower structure is missed in a few per cent or more. In 25 cases, 1.3 to 2 times the area moved the energy by 0.02 eV on average (1%), and 0.19 at most. On ten metallic faces two more held layers moved CO's and O's energies by 0.06 eV on average (2%), and by 0.13 at most.", "adsorption_energy_eV": {"r²SCAN+rVV10": -1.88, "rev-vdW-DF2": -1.47, "vdW-DF2": null}, "why_null": {"vdW-DF2": "It didn't keep this form in that functional. It is split into C2H6Ga (bonded to the surface's Ru) and CH3 (bonded to the surface's Ru). Within the adsorbate 1 Ga–C bond opened."}, "agreement": "The 2 functionals agree on the sign. They span 0.41 eV, or 22% of r²SCAN+rVV10's value.", "lower_product_from_another_start": {"about": "So in r²SCAN+rVV10 the whole adsorbate is at best metastable. The barrier to this wasn't calculated and may be high, and other products may lie lower.", "binding": "It is split into CH3Ga (bonded to the surface's Ru) and 2 × CH3 (bonded to the surface's Ru). Within the adsorbate 2 Ga–C bonds opened.", "energy_from_the_same_zero_eV": {"r²SCAN+rVV10": -3.6, "rev-vdW-DF2": -3.29, "vdW-DF2": -1.69}}, "log10_of_the_desorption_rate_per_s": {"about": "Only an estimate, which takes the binding energy for the barrier. Its prefactor of 1e16 per second is assumed, and could be off by two or three powers of ten. Each 0.1 eV of error in the energy is about another, and r²SCAN+rVV10 mostly binds too strongly, so the true rate is probably higher, and may lie outside the range. A reaction may come first.", "150 °C": {"r²SCAN+rVV10": -6, "range_over_the_functionals": [-6, -2]}, "300 °C": {"r²SCAN+rVV10": -1, "range_over_the_functionals": [-1, 3]}}, "in_r²SCAN+rVV10": {"geometry": {"about": "A bond here is a distance within 0.4 Å of the sum of two covalent radii, or 0.3 Å with H.", "binding": "Its Ga is bonded to 3 Ru of the surface; 3 of its C are each bonded to 1 Ru of the surface.", "bonds_to_the_surface": {"adsorbate Ga (which had bonds to 3 C) to surface Ru": {"ang": [2.58, 2.58, 2.58], "bond_index_ICOBI": [0.26, 0.26, 0.26]}, "adsorbate C (which had bonds to 1 Ga and 3 H) to surface Ru": {"ang": [2.55, 2.56, 2.56], "bond_index_ICOBI": [0.16, 0.16, 0.16]}}, "height_of_its_lowest_Ga_over_the_outermost_Ru_ang": 2.06, "its_most_changed_bonds_free_and_adsorbed_ang": {"Ga–C": [[1.96, 2.026], [1.96, 2.025], [1.96, 2.024]], "C–H": [[1.092, 1.113], [1.093, 1.113], [1.093, 1.113], [1.094, 1.091]]}, "angles_free_and_adsorbed_deg": {"at its bonded Ga": [[119.9, 120.0, 120.1], [113.1, 113.2, 113.5]]}, "largest_move_in_the_slab_but_for_H_ang": {"Ru": 0.1}, "shortest_distance_to_its_periodic_images_ang": 5.87}, "parts_of_the_energy_eV": {"straining_the_slab": 0.23, "straining_the_adsorbate": 0.69, "between_its_periodic_images_without_the_slab": 0.0, "joining_the_two_in_those_shapes": -2.8}, "rVV10's_term_within_the_whole_eV": -0.67, "bader_charges_e": {"net_on_the_adsorbate's_atoms": -0.11, "at_its_closest_bonds_before_and_after": {"adsorbate Ga (which had bonds to 3 C)": [1.31, 1.1], "adsorbate C (which had bonds to 1 Ga and 3 H)": [-0.41, -0.46], "surface Ru": [-0.06, 0.0]}}, "dipole_of_the_free_adsorbate_debye": 0.0, "work_function_clean_and_covered_eV": [5.15, 4.25], "d_band_centre_of_the_clean_site_from_the_fermi_level_eV": {"Ru": -1.59}, "other_relaxed_structures": [{"binding": "Its Ga is bonded to 3 Ru of the surface; 3 of its C are each bonded to 1 Ru of the surface.", "closest_bonds": ["adsorbate Ga (which had bonds to 3 C) to surface Ru, 2.59 Å", "adsorbate Ga (which had bonds to 3 C) to surface Ru, 2.59 Å"], "energy_from_the_same_zero_eV": -1.85}], "structure": {"about": "In Å, from the slab's nearest atom, with z along the outward normal.", "cell_ang": [[10.788, 0.0, 0.0], [-5.394, 9.343, 0.0], [0.0, 0.0, 27.0]], "adsorbate": ["Ga -1.41 0.81 2.00", "C -3.10 -0.17 2.54", "H -3.86 -0.61 1.86", "H -3.65 0.55 3.15", "H -2.74 -1.01 3.14", "C 0.29 -0.16 2.53", "H -0.06 -1.00 3.13", "H 0.85 0.56 3.12", "H 1.05 -0.61 1.85", "C -1.40 2.77 2.54", "H -1.40 3.65 1.87", "H -2.30 2.89 3.15", "H -0.49 2.88 3.14"], "nearest_atoms_of_the_slab": ["Ru 0.00 0.00 0.00", "Ru -2.82 0.00 0.00", "Ru -1.41 2.45 0.00", "Ru 2.67 0.05 -0.08", "Ru 1.29 -2.33 -0.08", "Ru -0.04 4.73 -0.08", "Ru -4.12 -2.33 -0.08", "Ru -5.48 0.04 -0.08", "Ru -2.78 4.73 -0.08", "Ru 1.33 2.40 -0.07", "Ru -1.41 -2.34 -0.07", "Ru -4.14 2.39 -0.08", "Ru 3.98 -2.30 -0.07"]}}, "as_the_other_functionals_relaxed_it": {"rev-vdW-DF2": {"lattice_longer_by_percent": 0.5, "bond_from_its_Ga_to_Ru_ang": 2.6}}, "orbital_levels_from_the_vacuum_eV": {"about": "An empty level within 1.2 eV of the vacuum is left out.", "r²SCAN+rVV10": {"free_adsorbate": {"highest_filled": -6.41}}}, "runs_below": "They are those on the slab with its adsorbate, and any that ran out of memory. The references' had like inputs, and are left out with their warnings. The first steps were stopped after six on purpose, which the DFT code can call a failure.", "run_times": ["relaxations with a learned potential, and not DFT (77 atoms): 41 s on one shared H100.", "search for poses with the learned potential PET-MAD-S 1.6.0 and D3 (77 atoms): 1,271 s on 16 vCPUs (AMD EPYC).", "r²SCAN+rVV10 first steps from several poses in the DFT code, 4 runs (77 atoms): 640 to 1,366 s each on 8 vCPUs (AMD EPYC, Intel Xeon).", "r²SCAN+rVV10 relaxation (77 atoms): 259 s on 8 vCPUs (Intel Xeon).", "r²SCAN+rVV10 single point, 3 runs (77 atoms): 488 to 782 s each on 8 vCPUs (Intel Xeon).", "rev-vdW-DF2 relaxation, 2 runs (77 atoms): 119 to 154 s each on 8 vCPUs (AMD EPYC).", "rev-vdW-DF2 single point, 2 runs (77 atoms): 115 to 122 s each on 8 vCPUs (AMD EPYC).", "vdW-DF2 relaxation, 2 runs (77 atoms): 602 to 1,015 s each on 8 vCPUs (AMD EPYC).", "vdW-DF2 single point, 2 runs (77 atoms): 117 to 287 s each on 8 vCPUs (AMD EPYC, Intel Xeon)."]}